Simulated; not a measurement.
{"formula": "La5GaBi2", "space_group": "Pbam", "property": "plasma frequency and Fermi velocity", "method": {"name": "r²SCAN+rVV10", "program": "The DFT code and BoltzTraP2 26.3.1", "known_error": "In our tests on 28 metals, its plasma frequencies missed the measured ones by 13% in the median and were mostly too high, most of all in the magnets Fe and FeSn, at 1.7 and 2.6 times the measured."}, "notes": ["BoltzTraP2 interpolated the bands from 189 irreducible k-points. The sums over the Fermi surface are at 300 K, without spin–orbit coupling. The plasma frequency is Drude's, unscreened. All electrons are taken to have one mean free path λ, which isn't calculated. Correlations that make electrons heavier are left out.", "These are the figures of the magnetic order that is given, and can change much with that order.", "The remaining notes are on the crystal's structure and ground state.", "r²SCAN+rVV10 can give a metal moments that are too large, or that the real one lacks, and can choose the wrong order."], "caution": "The crystal's structure or ground state is in some doubt; see the notes after the results.", "structure": {"cell": {"a": 8.513, "b": 13.136, "c": 4.782}, "sites": [["La", "2a", 0, 0, 0], ["La", "4g", 0.1408, 0.2922, 0], ["La", "4h", 0.2039, 0.564, 0.5], ["Ga", "2c", 0, 0.5, 0], ["Bi", "4h", 0.0827, 0.8252, 0.5]], "relaxed_in": "r²SCAN+rVV10", "starting_structure": "a calculated one from the Alexandria database"}, "values": {"plasma_frequency_eV": 1.77, "rms_fermi_velocity_1e5_m_per_s": 2.17, "resistivity_times_mean_free_path_1e-16_ohm_m2": 38.1, "lowest_plasma_frequency_eV": 1.49, "highest_plasma_frequency_eV": 1.96, "resistivity_times_mean_free_path_along_best_axis_1e-16_ohm_m2": 32.0, "resistivity_times_mean_free_path_along_worst_axis_1e-16_ohm_m2": 52.3, "spin_polarisation_of_current_percent": 10}, "ground_state": {"method": "r²SCAN+rVV10", "program": "dft", "energy_above_hull_meV_per_atom": 7, "magnetic_order": "ferromagnetic", "kind_of_order_is_decided_in_this_method": false}, "notes_on_the_results": {"notes": ["The plasma frequency is 1.96 eV along a, 1.83 along c and 1.49 along b, with a root mean square of 1.77.", "The resistivity times λ is 32.0 × 10⁻¹⁶ Ω m² along a, 35.4 along c and 52.3 along b, with a harmonic mean of 38.1.", "The mean plasma frequency is 1.31 eV for the majority spin and 1.19 eV for the minority spin, which add in squares. In these sums the two spins have 0.45 and 0.41 states per eV and atom, with root-mean-square velocities of 2.22 and 2.11 × 10⁵ m/s. With one relaxation time, the current's spin polarisation is 10%, in favour of the majority spin.", "The remaining notes are on the crystal's structure and ground state.", "The magnetic order is undecided, since the lowest states are too close to rank with confidence."]}, "run_times": {"this_property": ["r²SCAN+rVV10 single point with band energies, 5 runs (16 atoms, 180 k-points, spin-polarised): from 98 s (bands at 36 k-points) to 3.8 min (bands at 320 k-points) on 16 vCPUs (AMD EPYC), summing to 13 min.", "BoltzTraP2, band interpolation and Boltzmann transport, 3 runs (16 atoms, 19 bands): from 4 s (36 irreducible k-points) to 5 s (189 irreducible k-points) on 4 vCPUs (AMD EPYC), summing to 14 s.", "Together these used 3.6 vCPU-hours."]}}